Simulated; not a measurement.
{"formula": "Cd(OH)F", "space_group": "P2_12_12_1", "property": "effective masses", "method": {"name": "r²SCAN without spin–orbit coupling or phonons, as the bare bands' conductivity masses, averaged over each edge's carriers at 300 K", "program": "The DFT code and BoltzTraP2 26.3.1", "known_error": "We have no test on bands as narrow as its holes', whose masses depend strongly on the functional, and whose real carriers often hop as small polarons, while in our tests the electrons' masses of 12 semiconductors were 8% off HSE06's."}, "notes": ["A carrier's mass is the harmonic mean over directions.", "The distance to the next band is the least at one k-point, among the states within 0.1 eV of the edge.", "Coordinates of k are in the reciprocal axes of the conventional cell.", "The remaining notes are on the crystal's structure and ground state.", "The gap in r²SCAN is typically 20 to 30% too narrow, by our tests."], "structure": {"cell": {"a": 4.815, "b": 5.556, "c": 6.855}, "sites": [["Cd", "4a", 0.2352, 0.0148, 0.1259], ["O", "4a", 0.0108, 0.3751, 0.1217], ["H", "4a", 0.1717, 0.4823, 0.1179], ["F", "4a", 0.0263, 0.3474, 0.6256]], "relaxed_in": "r²SCAN", "starting_structure": "a calculated one from the Open Quantum Materials Database"}, "values": {"electron_mass_mₑ": 0.39, "electron_masses_by_direction_mₑ": {"along c": 0.37, "along b": 0.4, "along a": 0.42}, "electron_density_of_states_mass_mₑ": 0.39, "effective_density_of_conduction_states_at_300_K_per_cm3": 6.1e+18, "conduction_bottom_at": "Γ", "distance_to_the_next_conduction_band_eV": 3.86, "hole_mass_mₑ": 3.6, "hole_masses_by_direction_mₑ": {"along c": 2.9, "along b": 4.0, "along a": 4.5}, "hole_density_of_states_mass_mₑ": 10, "effective_density_of_valence_states_at_300_K_per_cm3": 8.2e+20, "valence_top_at": "near k = (0.43, 0, 0)", "distance_to_the_next_valence_band_eV": 0.0}, "ground_state": {"method": "r²SCAN", "program": "dft", "energy_above_hull_meV_per_atom": 0, "magnetic_order": "none"}, "run_times": {"this_property": ["r²SCAN single point with band energies (16 atoms, 48 k-points, bands at 60 k-points): 20 s on 4 vCPUs (Intel Xeon).", "r²SCAN single point with band energies, 5 runs (16 atoms, 48 k-points): from 9 s (bands at 256 k-points) to 18 s (bands at 289 k-points) on 16 vCPUs, summing to 67 s.", "BoltzTraP2, band interpolation and Boltzmann transport (16 atoms, 4 bands, 717 irreducible k-points): 38 s on 4 vCPUs (AMD EPYC).", "Together these used 22 vCPU-minutes."]}}